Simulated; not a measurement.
{"formula": "Y(CO3)F", "space_group": "P-62m", "property": "Pockels effect", "method": {"name": "r²SCAN perturbation theory for χ⁽²⁾, the Raman tensors, the Born charges and the vibrations at Γ, in a clamped cell at 0 K and at low optical frequency", "program": "The DFT code, with our own scripts for combining those by Veithen, Gonze and Ghosez's formula", "known_error": "In our tests of χ⁽²⁾, from which the electrons' part follows, on 17 crystals with gaps over 1.5 eV in r²SCAN, a main entry was typically 15% from the one measured with infrared light and at worst 3 times it, in NaNO₂, and small entries were far rougher."}, "notes": ["The electrons' response keeps r²SCAN's own gap, which is about 5.4 eV on its k-mesh, though a mesh can miss the band edges. The electrons' part of r doesn't rest on the vibrations, and is given for its own best directions.", "The remaining notes are on the crystal's structure and ground state.", "The gap in r²SCAN is typically 20 to 30% too narrow, by our tests."], "caution": "The crystal's structure or ground state is in some doubt; see the notes after the results.", "values": {"largest_r_pm_per_V": null, "largest_n3r_pm_per_V": null, "largest_n3r_over_the_permittivity_along_the_field_pm_per_V": null, "largest_electrons_part_pm_per_V": 0.27, "refractive_indices_for_light_polarised": {"across c": 1.714, "along c": 1.825}}, "structure": {"cell": {"a": 6.873, "c": 4.757}, "sites": [["Y", "3f", 0.3229, 0, 0], ["C", "3g", 0.6036, 0, 0.5], ["O", "3g", 0.4162, 0, 0.5], ["O", "6i", 0.6916, 0, 0.2641], ["F", "1a", 0, 0, 0], ["F", "2c", "1/3", "2/3", 0]], "relaxed_in": "r²SCAN", "starting_structure": "a guess, made by putting other elements into another crystal's structure, and relaxing or resizing it with learned potentials"}, "ground_state": {"method": "r²SCAN", "program": "dft", "energy_above_hull_meV_per_atom": 44, "magnetic_order": "none"}, "notes_on_the_results": {"notes": ["No r is given. A vibration at Γ is imaginary, at 78i cm⁻¹, so in r²SCAN the crystal would distort, unless zero-point motion or heat holds it. The ions' response is given only at a minimum. That vibration's kinetic energy is 73% O and 27% F. Moving the atoms along the vibration at 78i cm⁻¹ would lower the space group to P31m.", "The remaining notes are on the crystal's structure and ground state.", "The crystal lies 44 meV per atom above another structure of this formula, one from our own calculations in space group P-62c."]}, "run_times": {"this_property": ["r²SCAN DFPT Raman tensors and χ⁽²⁾ with their ground state (18 atoms, 36 k-points, further k-points of its own for the field's response): 45 s on 16 vCPUs (Intel Xeon).", "r²SCAN DFPT Γ-point phonons, permittivity and Born charges with their ground state (18 atoms, 80 k-points, further k-points of its own for the field's response): 57 s on 16 vCPUs (Intel Xeon).", "Together these used 27 vCPU-minutes."]}}